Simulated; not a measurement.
{"formula": "KTe2F9", "space_group": "P-1", "property": "orbital make-up of the electronic states", "method": {"name": "r²SCAN+rVV10, with Löwdin's projections of the states", "program": "our DFT code", "known_error": "In our tests on 61 crystals, our DFT code and VASP agreed within 0.05 eV on a centre and 1 point on a share nine times in ten, but another choice of orbitals often changes a share by 10 to 60% of itself, and typically moves a centre by 0.1 eV, or by 0.3 for an early metal's d and 0.7 for a metal's p."}, "notes": ["Our DFT code projects the states on free atoms' orbitals, made orthogonal by Löwdin's method, and our own script averages over energy, so counts and shares are approximate.", "A shell's centre is the mean energy of the middle 80% of its filled states, over all its element's atoms, and its marks are the means around their 10% and 90% points. Its count includes its share of the bonds, so a formally empty shell has one too.", "What a shell has below the lowest energy that is counted, as in the 2s bands of N, O and F, is left out, so its count can be short.", "Energies are from the valence-band top, and states are counted down to −12 eV, or −17 for K 3p and Te 5s. A shell may have gaps between its marks, so its centre is a mean and needn't be a level. Weight in a distant band can pull a mark far out, and the centre too.", "The shares of the highest filled and the lowest empty state are means over any states that are degenerate with them. Those within 0.3 eV can differ, since a flatter band nearby can outweigh that state.", "The rest of the states lies in shells that aren't named, such as most elements' outer s, or in no orbital, as between the atoms. Most metals' empty p shells aren't projected on, so their neighbours' counts and shares take in part of that weight.", "These states are calculated without spin–orbit coupling, which would split Te 5p.", "The remaining notes are on the crystal's structure and ground state.", "The gap of a halide in r²SCAN+rVV10 is typically 25 to 35% too narrow, by our tests."], "structure": {"cell": {"a": 4.608, "b": 9.14, "c": 9.312, "alpha": 108.12, "beta": 94.77, "gamma": 96.7}, "sites": [["K", "2i", 0.1222, 0.2636, 0.0391], ["Te", "2i", 0.1372, 0.4126, 0.6777], ["Te", "2i", 0.3755, 0.9606, 0.6927], ["F", "2i", 0.0698, 0.4185, 0.3442], ["F", "2i", 0.1436, 0.5902, 0.1856], ["F", "2i", 0.1406, 0.9581, 0.8596], ["F", "2i", 0.2103, 0.7304, 0.4604], ["F", "2i", 0.2285, 0.2355, 0.7509], ["F", "2i", 0.2688, 0.049, 0.4146], ["F", "2i", 0.3457, 0.5623, 0.8682], ["F", "2i", 0.3624, 0.8971, 0.1451], ["F", "2i", 0.4885, 0.2065, 0.2594]], "relaxed_in": "r²SCAN+rVV10", "starting_structure": "a calculated one from the Materials Project"}, "values": {"filled_shells": {"K 3p": {"electrons_per_atom": 6.0, "centre_eV": -9.97, "lower_mark_eV": -10.2, "upper_mark_eV": -9.7}, "Te 5s": {"electrons_per_atom": 1.6, "centre_eV": -7.4, "lower_mark_eV": -10.3, "upper_mark_eV": -0.3}, "Te 5p": {"electrons_per_atom": 1.5, "centre_eV": -4.49, "lower_mark_eV": -5.8, "upper_mark_eV": -0.5}, "F 2p": {"electrons_per_atom": 5.6, "centre_eV": -2.98, "lower_mark_eV": -5.5, "upper_mark_eV": -1.5}}, "shares_within_0.3_eV_of_the_valence_band_top_percent": {"F 2p": 61, "Te 5s": 23, "Te 5p": 14, "the rest": 2}, "shares_within_0.3_eV_of_the_conduction_band_bottom_percent": {"Te 5p": 70, "F 2p": 20, "the rest": 10}, "shares_of_the_highest_filled_state_percent": {"F 2p": 59, "Te 5s": 24, "Te 5p": 15, "the rest": 2}, "shares_of_the_lowest_empty_state_percent": {"Te 5p": 71, "F 2p": 19, "Te 5s": 1, "the rest": 10}}, "ground_state": {"method": "r²SCAN+rVV10", "program": "our DFT code", "energy_above_hull_meV_per_atom": 0, "magnetic_order": "none"}, "notes_on_the_results": {"notes": ["The highest energy at which K 3p holds most of the states is −9.83 eV, with no empty range between that and the next filled states."]}, "run_times": {"this_property": ["Our DFT code, r²SCAN+rVV10 single point with density of states (24 atoms, 54 k-points, 588-point k-mesh for the density of states): 76 s on 16 vCPUs (AMD EPYC)."]}}